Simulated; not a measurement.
{"formula": "SrMg2(PO4)2", "space_group": "P-3", "property": "electronic permittivity and Born charges", "method": {"name": "HSE06 perturbation theory, with the ions held, on the structure from r²SCAN", "program": "dft", "known_error": "In our tests of HSE06 on 19 crystals without moments, the electronic permittivity was typically 2% from the measured one, and at worst 35% too low."}, "notes": ["The indices and the reflectance, at normal incidence, hold well below the gap and above the vibrations, and the polarisability is by Clausius and Mossotti's relation. A single permittivity is a mean over directions, and the single index and the reflectance follow from the mean electronic permittivity. The principal indices are listed lowest first, and the birefringence is their spread.", "Tensors have x along a and y in the plane of a and b, and a Born tensor is that of the atom at its site's listed position, with a row for each direction of the field. An element's sites are numbered in the structure's order.", "The structure's stability wasn't tested in HSE06.", "The remaining notes are on the crystal's structure and ground state.", "The gap in r²SCAN is typically 20 to 30% too narrow, by our tests."], "structure": {"cell": {"a": 5.234, "c": 7.845}, "sites": [["Sr", "1a", 0, 0, 0], ["Mg", "2d", "1/3", "2/3", 0.3038], ["P", "2d", "1/3", "2/3", 0.7367], ["O", "2d", "1/3", "2/3", 0.5442], ["O", "6g", 0.0373, 0.4122, 0.8051]], "relaxed_in": "r²SCAN", "starting_structure": "a calculated one, made by putting other elements into a structure from the Materials Project or the Crystallography Open Database and relaxing it with the learned potential PET-OMat"}, "values": {"electronic_permittivity": 2.3, "refractive_index": 1.52, "principal_refractive_indices": [1.516, 1.516, 1.519], "birefringence": 0.002, "reflectance_below_the_gap": 0.042, "electronic_polarisability_Å3_per_formula_unit": 13.4, "electronic_permittivity_tensor": [[2.3, 0, 0], [0, 2.3, 0], [0, 0, 2.31]], "born_charges_e": [{"site": "Sr", "mean": 2.5, "tensor": [[2.5, 0.11, 0], [-0.11, 2.5, 0], [0, 0, 2.49]]}, {"site": "Mg", "mean": 2.0, "tensor": [[1.99, -0.06, 0], [0.06, 1.99, 0], [0, 0, 2.04]]}, {"site": "P", "mean": 3.28, "tensor": [[3.24, -0.06, 0], [0.06, 3.24, 0], [0, 0, 3.35]]}, {"site": "O1", "mean": -1.59, "tensor": [[-1.09, 0.02, 0], [-0.02, -1.09, 0], [0, 0, -2.59]]}, {"site": "O2", "mean": -1.65, "tensor": [[-1.71, -0.44, 0.08], [-0.47, -1.89, 0.4], [0.05, 0.39, -1.35]]}]}, "ground_state": {"method": "r²SCAN", "program": "dft", "energy_above_hull_meV_per_atom": 24, "magnetic_order": "none"}, "run_times": {"this_property": ["HSE06 single point (13 atoms, 18 k-points): 7 s on 16 vCPUs (AMD EPYC).", "HSE06 DFPT permittivity and Born charges with their ground state (13 atoms, 18 k-points, further k-points of its own for the field's response): 24 s on 16 vCPUs (AMD EPYC).", "Together these used 8.3 vCPU-minutes."]}}